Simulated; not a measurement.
{"material": "amorphous SiO₂/largely crystalline HfO₂ with an oxide layer of 50% Al and 50% Ba", "family": "dipole layers between amorphous silica and largely crystalline hafnia", "design": {"dopant": "Ba", "codopant": "Al", "share": 50}, "added_cations_1e14_per_cm2": {"Al": 3.63, "Ba": 3.63}, "method": "Learned potentials made this structure. NEP89 quenched the two films, and PET-MAD relaxed them, and then, with every mass set to 25 u, melted the middle of the stack at 5000 K, held it at 3200 K for 4.5 ps, cooled it to 1400 K in 9 ps and then to 100 K, and relaxed it. r²SCAN at 500 eV (PAW, Γ point, dipole correction) then relaxed it for up to 12 steps, towards 0.12 eV/Å. Atoms tagged 0 stayed where the potentials put them, and those tagged 2 moved as one body. The undoped stacks' and crystalline oxides' values were calculated beforehand in the DFT code, with the same PAW files. A threshold shift is the vacuum step of a blank, which is the same stack with a layer of HfO₂, less this stack's.", "check_against_measurements": "This method missed its check: for six elements, differences between mean shifts were 0.32 V off, where 0.25 was allowed and predicting no change gives 0.44. That supports a large change's direction, and not its size. The other quantities are unchecked. Measured with Al alone, in other stacks: +40 mV for each 10¹⁴/cm² (Suarez-Segovia et al., IEEE Electron Device Letters), and +0.12 V for 0.56 nm of its oxide (Zheng et al., IEEE Transactions on Electron Devices, 2022). No measured shift was compared for Ba.", "limits": "There is no silicon channel, gate metal or fixed charge, and the layer was put at the interface by hand. The potentials have no explicit long-range electrostatics. PET-MAD's energies favour large dipoles more than r²SCAN's do, so it probably exaggerates differences between layers. The slab's free faces can set its gap. The melt's height is fixed by an assumed volume for each oxide, which the added thickness mostly repeats.", "note": "This is one small glass. Its step scatters from glass to glass by 0.6 to 1.2 V, depending on the layer, so only the mean of many is a prediction. A state's shares are as the DFT code divides it among the atoms, and another division would give other shares.", "zero_of_the_shifts": "The blank only adds HfO₂ to HfO₂, which should shift nothing, yet its vacuum step lies 0.26 ± 0.05 V from that of the stack with no layer, for an unknown cause. So the zero of these shifts is unsure by about that much, and those from the blank were mostly more negative than the measured ones.", "threshold_shift_of_all_cells_V": {"mean": -0.695, "standard_error": 0.081, "cells": 128, "mean_from_the_stack_with_no_layer": -0.43}, "r2SCAN": {"vacuum_step_hafnia_less_silica_eV": -1.617, "slab_gap_eV": 3.26, "highest_filled_state_shares": {"O": 0.91, "Si": 0.01, "Hf": 0.0, "Ba": 0.06, "Al": 0.03}, "lowest_empty_state_shares": {"O": 0.39, "Si": 0.0, "Hf": 0.61, "Ba": 0.0, "Al": 0.0}, "threshold_shift_V": 0.024, "largest_force_left_eV_per_angstrom": 0.1, "dopants": {"Al": {"effective_coordination_number": 3.87, "oxygen_bond_angstrom": 1.762, "share_of_its_oxygens_on_Si": 0.2, "share_of_its_oxygens_on_Hf": 0.6}, "Ba": {"effective_coordination_number": 4.9, "oxygen_bond_angstrom": 2.661, "share_of_its_oxygens_on_Si": 0.29, "share_of_its_oxygens_on_Hf": 0.59}}, "Si_O_Si_bridges": 46, "oxygens_on_one_Si": 4, "O_O_bonds": 0}, "structure_from_the_learned_potentials": {"cell_angstrom": [10.5, 10.5, 29.0], "elements": "O O O Si O O Si O O Si Si Si O O Si Si O Si O Si O Si Si Si O O Si O Si O O O Si Si O O Si O O Si O O Si O O O O O O O O O O Si O Si Si O O Si O O O O O O O O Si O O O O O O O Hf Hf Hf Hf Hf Hf O Hf O Hf O O O O Hf O Hf O O O Hf O O Hf O O O O O O Hf Hf O O O O Hf Hf O O O O O O O O O O Hf O O O O O Hf Hf Hf Hf O Hf O Hf O O O O O Hf Ba Ba Al Al O Al O O O O O O Al Ba O O Ba O", "tags": "100100001000001110111101111100100010100001000010111100110001100001110101211222212111111212221122221122111111212121212111212221212211222212121221111111111111111111", "positions_angstrom": [[1.321, 10.461, 12.698], [1.394, 6.51, 7.43], [8.62, 4.161, 5.173], [0.402, 6.708, 11.1], [8.257, 10.079, 8.713], [5.277, 7.773, 5.645], [3.845, 8.242, 6.213], [9.301, 0.424, 6.611], [5.364, 8.142, 10.243], [4.896, 7.31, 8.924], [1.675, 0.043, 8.799], [8.517, 4.153, 8.301], [9.757, 8.275, 7.344], [2.667, 0.768, 7.762], [8.352, 10.15, 10.364], [6.992, 2.468, 11.057], [5.646, 2.509, 11.961], [6.628, 7.547, 6.499], [4.132, 6.028, 9.62], [2.669, 0.141, 11.852], [4.062, 2.094, 9.893], [6.465, 7.858, 11.409], [4.367, 3.67, 6.216], [4.736, 9.189, 13.537], [9.831, 10.12, 11.055], [9.71, 5.719, 11.658], [8.241, 5.234, 11.159], [0.435, 7.976, 12.139], [2.022, 5.938, 6.048], [6.277, 7.185, 8.066], [7.71, 8.808, 10.981], [3.202, 4.806, 6.081], [3.911, 0.792, 6.751], [8.727, 9.536, 7.262], [6.512, 2.749, 9.517], [3.847, 7.892, 7.817], [0.021, 9.536, 12.417], [3.892, 2.138, 5.793], [4.679, 3.568, 7.805], [0.535, 7.675, 8.151], [0.061, 2.708, 6.342], [7.893, 3.704, 11.669], [7.195, 4.681, 5.844], [7.486, 8.92, 6.431], [1.434, 8.998, 8.395], [0.747, 5.16, 5.331], [9.889, 9.668, 13.899], [3.81, 9.864, 5.97], [0.007, 7.172, 9.601], [7.675, 1.006, 10.974], [6.043, 8.414, 12.882], [3.195, 1.617, 12.26], [7.202, 4.192, 7.381], [10.064, 4.243, 5.993], [7.091, 6.333, 11.535], [3.468, 5.751, 11.123], [5.148, 2.332, 8.734], [7.341, 6.294, 5.782], [0.371, 0.977, 8.598], [4.114, 2.629, 11.418], [2.294, 0.012, 10.287], [2.702, 7.331, 5.458], [9.688, 4.899, 7.444], [8.979, 2.593, 8.418], [5.714, 4.137, 5.366], [1.837, 5.993, 11.045], [3.564, 4.129, 11.5], [8.295, 5.067, 9.572], [9.943, 1.676, 7.466], [6.065, 0.628, 16.648], [5.21, 1.019, 7.747], [4.157, 6.492, 12.321], [9.931, 0.798, 23.827], [1.319, 9.26, 18.119], [9.854, 1.772, 19.983], [1.182, 3.191, 21.811], [2.934, 4.608, 22.292], [1.182, 1.945, 23.399], [8.188, 7.19, 23.402], [9.811, 5.546, 18.281], [6.434, 4.609, 22.292], [8.2, 2.968, 19.676], [8.28, 1.564, 18.111], [8.224, 8.171, 19.674], [4.575, 9.033, 17.889], [2.964, 0.128, 18.076], [9.929, 7.036, 19.925], [8.193, 8.439, 21.819], [8.017, 4.278, 18.106], [1.183, 5.718, 22.012], [9.934, 9.854, 22.305], [1.185, 8.44, 21.819], [1.002, 2.912, 19.746], [5.117, 2.823, 15.166], [9.938, 8.486, 23.781], [2.933, 8.488, 23.775], [8.183, 1.943, 23.397], [2.931, 3.241, 23.767], [3.076, 6.912, 19.603], [6.527, 5.704, 18.268], [9.932, 3.239, 23.772], [4.682, 0.47, 22.008], [9.969, 9.544, 20.091], [8.271, 6.847, 18.065], [6.335, 9.603, 20.15], [6.445, 4.423, 20.153], [4.588, 8.229, 19.786], [2.71, 5.34, 17.889], [4.685, 5.722, 22.004], [1.047, 6.59, 18.09], [6.431, 3.24, 23.763], [2.865, 3.961, 20.0], [2.931, 9.856, 22.301], [6.552, 0.439, 18.511], [2.938, 6.046, 23.82], [6.488, 1.93, 19.899], [8.185, 0.466, 22.013], [9.902, 4.337, 20.096], [4.333, 1.428, 18.801], [4.709, 4.591, 18.161], [2.933, 0.8, 23.823], [2.302, 4.507, 16.077], [1.181, 0.468, 22.014], [4.68, 3.196, 21.808], [6.433, 9.857, 22.3], [4.267, 8.303, 14.824], [6.435, 6.046, 23.819], [3.663, 9.471, 12.354], [8.189, 3.191, 21.811], [8.186, 5.719, 22.008], [9.965, 0.27, 18.412], [4.793, 3.182, 19.683], [4.682, 1.946, 23.393], [4.686, 7.192, 23.398], [9.934, 6.044, 23.824], [9.935, 4.606, 22.296], [8.123, 9.564, 18.233], [1.185, 7.191, 23.403], [5.952, 6.75, 16.644], [6.436, 8.488, 23.772], [2.992, 9.559, 20.143], [4.684, 8.444, 21.816], [6.431, 0.799, 23.821], [1.232, 8.003, 19.668], [7.642, 3.135, 15.56], [1.132, 8.149, 15.743], [9.975, 0.839, 15.004], [4.796, 1.155, 15.48], [0.905, 3.959, 18.048], [0.686, 3.838, 16.179], [1.389, 1.316, 18.579], [10.142, 10.343, 16.448], [3.279, 0.487, 16.211], [6.307, 7.094, 19.682], [5.27, 0.071, 14.14], [9.96, 5.117, 16.28], [4.605, 7.853, 16.496], [7.539, 9.406, 15.25], [0.185, 2.396, 15.394], [3.246, 6.832, 16.728], [4.234, 5.047, 14.472], [8.33, 1.124, 14.624]]}, "structure_after_r2SCAN": {"cell_angstrom": [10.5, 10.5, 29.0], "elements": "O O O Si O O Si O O Si Si Si O O Si Si O Si O Si O Si Si Si O O Si O Si O O O Si Si O O Si O O Si O O Si O O O O O O O O O O Si O Si Si O O Si O O O O O O O O Si O O O O O O O Hf Hf Hf Hf Hf Hf O Hf O Hf O O O O Hf O Hf O O O Hf O O Hf O O O O O O Hf Hf O O O O Hf Hf O O O O O O O O O O Hf O O O O O Hf Hf Hf Hf O Hf O Hf O O O O O Hf Ba Ba Al Al O Al O O O O O O Al Ba O O Ba O", "tags": "100100001000001110111101111100100010100001000010111100110001100001110101211222212111111212221122221122111111212121212111212221212211222212121221111111111111111111", "positions_angstrom": [[1.243, 10.444, 12.688], [1.394, 6.51, 7.43], [8.62, 4.161, 5.173], [0.393, 6.672, 11.08], [8.257, 10.079, 8.713], [5.277, 7.773, 5.645], [3.845, 8.242, 6.213], [9.301, 0.424, 6.611], [5.352, 8.156, 10.224], [4.896, 7.31, 8.924], [1.675, 0.043, 8.799], [8.517, 4.153, 8.301], [9.757, 8.275, 7.344], [2.667, 0.768, 7.762], [8.348, 10.141, 10.349], [6.99, 2.448, 11.058], [5.642, 2.444, 11.962], [6.628, 7.547, 6.499], [4.135, 6.013, 9.594], [2.587, 0.127, 11.834], [4.068, 2.065, 9.89], [6.438, 7.859, 11.395], [4.367, 3.67, 6.216], [4.506, 9.061, 13.39], [9.86, 10.043, 10.938], [9.693, 5.702, 11.66], [8.219, 5.232, 11.156], [0.435, 7.934, 12.13], [2.022, 5.938, 6.048], [6.277, 7.185, 8.066], [7.673, 8.834, 11.01], [3.202, 4.806, 6.081], [3.911, 0.792, 6.751], [8.727, 9.536, 7.262], [6.509, 2.746, 9.524], [3.847, 7.892, 7.817], [-0.026, 9.498, 12.341], [3.892, 2.138, 5.793], [4.679, 3.568, 7.805], [0.535, 7.675, 8.151], [0.061, 2.708, 6.342], [7.853, 3.712, 11.685], [7.195, 4.681, 5.844], [7.486, 8.92, 6.431], [1.434, 8.998, 8.395], [0.747, 5.16, 5.331], [9.685, 9.643, 13.73], [3.81, 9.864, 5.97], [-0.002, 7.152, 9.59], [7.73, 1.019, 10.963], [5.913, 8.377, 12.842], [3.163, 1.58, 12.249], [7.202, 4.192, 7.381], [10.064, 4.243, 5.993], [7.084, 6.345, 11.527], [3.45, 5.709, 11.075], [5.148, 2.332, 8.734], [7.341, 6.294, 5.782], [0.371, 0.977, 8.598], [4.108, 2.582, 11.419], [2.231, 0.072, 10.28], [2.702, 7.331, 5.458], [9.688, 4.899, 7.444], [8.979, 2.593, 8.418], [5.714, 4.137, 5.366], [1.809, 5.92, 11.015], [3.573, 4.092, 11.469], [8.281, 5.059, 9.574], [9.943, 1.676, 7.466], [5.601, 0.541, 16.441], [5.21, 1.019, 7.747], [4.107, 6.469, 12.274], [9.396, 0.627, 23.563], [0.815, 9.111, 17.851], [9.352, 1.635, 19.748], [0.647, 3.021, 21.547], [2.399, 4.438, 22.028], [0.646, 1.775, 23.135], [7.652, 7.02, 23.138], [9.285, 5.415, 18.044], [5.899, 4.439, 22.028], [7.682, 2.817, 19.413], [7.777, 1.41, 17.892], [7.681, 8.016, 19.412], [4.106, 8.922, 17.646], [2.453, -0.007, 17.788], [9.39, 6.889, 19.664], [7.658, 8.269, 21.556], [7.517, 4.123, 17.826], [0.648, 5.548, 21.748], [9.399, 9.684, 22.041], [0.65, 8.27, 21.555], [0.488, 2.782, 19.474], [4.704, 2.74, 14.958], [9.402, 8.316, 23.518], [2.398, 8.318, 23.511], [7.648, 1.773, 23.133], [2.396, 3.07, 23.503], [2.564, 6.766, 19.367], [6.01, 5.526, 18.016], [9.397, 3.069, 23.508], [4.147, 0.3, 21.744], [9.453, 9.383, 19.843], [7.738, 6.699, 17.813], [5.818, 9.437, 19.907], [5.929, 4.263, 19.886], [4.062, 8.089, 19.529], [2.208, 5.238, 17.676], [4.15, 5.552, 21.74], [0.534, 6.452, 17.882], [5.896, 3.069, 23.499], [2.336, 3.829, 19.748], [2.396, 9.686, 22.037], [6.039, 0.292, 18.288], [2.403, 5.875, 23.556], [5.965, 1.786, 19.656], [7.65, 0.296, 21.749], [9.378, 4.19, 19.836], [3.804, 1.266, 18.585], [4.181, 4.44, 17.915], [2.398, 0.63, 23.559], [1.809, 4.47, 15.839], [0.646, 0.298, 21.75], [4.145, 3.026, 21.545], [5.897, 9.687, 22.036], [3.944, 8.185, 14.625], [5.9, 5.876, 23.556], [3.517, 9.354, 12.147], [7.654, 3.02, 21.547], [7.65, 5.549, 21.744], [9.461, 0.15, 18.196], [4.266, 3.023, 19.427], [4.146, 1.776, 23.129], [4.151, 7.022, 23.134], [9.398, 5.874, 23.56], [9.399, 4.436, 22.033], [7.612, 9.412, 17.98], [0.65, 7.021, 23.139], [5.424, 6.534, 16.402], [5.901, 8.318, 23.508], [2.458, 9.404, 19.884], [4.149, 8.274, 21.552], [5.895, 0.629, 23.557], [0.71, 7.878, 19.414], [7.236, 3.074, 15.192], [0.539, 7.868, 15.536], [9.588, 0.77, 14.77], [4.37, 1.075, 15.263], [0.375, 3.832, 17.777], [0.206, 3.79, 15.916], [0.89, 1.179, 18.343], [9.646, 10.29, 16.237], [2.832, 0.446, 15.964], [5.76, 6.936, 19.407], [4.939, -0.022, 13.986], [9.497, 5.096, 16.013], [4.142, 7.719, 16.285], [7.203, 9.36, 15.132], [-0.257, 2.349, 15.129], [2.74, 6.762, 16.536], [3.845, 4.98, 14.384], [7.948, 1.034, 14.335]]}, "run_times": ["melt and quench of 2 cells with the learned potential PET-MAD, 64 runs (162 atoms): 2,515 to 5,271 s each on 4 vCPUs (AMD EPYC, Intel Xeon).", "r²SCAN relaxation, 128 runs (162 atoms): 84 to 915 s each on 16 vCPUs (AMD EPYC, Intel Xeon).", "HSE06 single point, 4 runs (162 atoms): 379 to 1,149 s each on 16 vCPUs (AMD EPYC, Intel Xeon)."]}